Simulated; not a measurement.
{"series": "Core levels of the products of the adsorption of trimethylsilyl compounds, Me3SiX, on bare Si(100), with buckled dimers (p(2×2))", "what_changes": "the group X", "about": "These values are gathered from the members' own records, and the series may have further members that aren't given here. A pair of members is compared in the methods that have both. The methods disagree on it if two put it in opposite orders, each by more than any stated margin, and it's otherwise too close to tell if one is within that margin. Signs are counted likewise. A percentage is null where the mean size is within the margin. Agreement between methods doesn't show that they're right.", "quantities": [{"quantity": "Si 2p3/2 binding energy from the clean face's vacuum level, in eV", "methods_and_checks": ["Plane-wave PAW DFT in VASP 6.6.1, as the difference of total energies with and without a core hole, corrected on a surface for the hole's periodic images. Each functional takes the same structure, which r²SCAN+rVV10 in our DFT code relaxed, mostly from a learned potential's proposal. Each element's binding energies are tied to one measured line, so the functionals' agreement on their size shows little, and it's their changes between members that test them. The runs have a frozen core, and on our test molecules r²SCAN's 2p shifts of Al, Si, P and S were on average 6 to 7% larger than all-electron PySCF's, by up to 0.6 eV, and some metals' were off by as large a share or more. A small shift whose initial- and final-state parts nearly cancel can be off by a larger one. A member with unlike atoms of an element gives the sort that its note names. Unless the quantity names an element, that atom can be of another element from one member to the next, as the one that binds comes first. Outside metals each face has its own zero, its vacuum level, so a change of binding energy between faces includes that of their potentials, and spectra wouldn't show it as it stands. Members can differ in their site and coverage, and their own records have the known errors."], "members": [{"member": "SiMe3F", "note": "2p3/2 of Si in C3H9Si, bonded to 3 C, and to Si of the surface; its sort is unchecked against measurements", "r²SCAN": 104.82, "HSE06": 104.83, "PBEsol": 104.82}, {"member": "SiMe3(OH)", "note": "2p3/2 of Si in C3H9Si, bonded to 3 C, and to Si of the surface; its sort is unchecked against measurements", "r²SCAN": 104.83, "HSE06": 104.83, "PBEsol": 104.83}, {"member": "SiMe3(OMe)", "note": "2p3/2 of Si in C3H9OSi, bonded to O and 3 C; its sort is unchecked against measurements", "r²SCAN": 105.97, "HSE06": 105.96, "PBEsol": 105.86}, {"member": "SiMe3(NHSiMe3)", "note": "2p3/2 of Si in C3H9Si, bonded to 3 C, and to Si of the surface; its sort is unchecked against measurements", "r²SCAN": 104.87, "HSE06": 104.88, "PBEsol": 104.85}], "agreement": {"margin": 0.1, "all methods": {"on_each_member's_sign": {"agree": 4, "disagree": 0}, "on_each_pair's_order": {"agree": 3, "disagree": 0, "too_close_to_tell": 3}}, "HSE06 against r²SCAN": {"on_each_member's_sign": {"agree": 4, "disagree": 0}, "on_each_pair's_order": {"agree": 3, "disagree": 0, "too_close_to_tell": 3}, "mean_difference": 0.0025, "mean_absolute_difference_as_percent_of_the_mean_size": 0.0, "mean_absolute_difference_in_changes_between_members_as_percent_of_their_mean_size": 2.0}, "PBEsol against r²SCAN": {"on_each_member's_sign": {"agree": 4, "disagree": 0}, "on_each_pair's_order": {"agree": 3, "disagree": 0, "too_close_to_tell": 3}, "mean_difference": -0.0325, "mean_absolute_difference_as_percent_of_the_mean_size": 0.0, "mean_absolute_difference_in_changes_between_members_as_percent_of_their_mean_size": 10.0}}}, {"quantity": "shift of the named atom's line from the free molecule's, in eV", "methods_and_checks": ["Plane-wave PAW DFT in VASP 6.6.1, as the difference of total energies with and without a core hole, corrected on a surface for the hole's periodic images. Each functional takes the same structure, which r²SCAN+rVV10 in our DFT code relaxed, mostly from a learned potential's proposal. Each element's binding energies are tied to one measured line, so the functionals' agreement on their size shows little, and it's their changes between members that test them. The runs have a frozen core, and on our test molecules r²SCAN's 2p shifts of Al, Si, P and S were on average 6 to 7% larger than all-electron PySCF's, by up to 0.6 eV, and some metals' were off by as large a share or more. A small shift whose initial- and final-state parts nearly cancel can be off by a larger one. A member with unlike atoms of an element gives the sort that its note names. Unless the quantity names an element, that atom can be of another element from one member to the next, as the one that binds comes first. Outside metals each face has its own zero, its vacuum level, so a change of binding energy between faces includes that of their potentials, and spectra wouldn't show it as it stands. Members can differ in their site and coverage, and their own records have the known errors."], "members": [{"member": "SiMe3F", "note": "2p3/2 of Si in C3H9Si, bonded to 3 C, and to Si of the surface; counted from free SiMe3F's Si bonded to F and 3 C; its sort is unchecked against measurements", "r²SCAN": -2.23, "HSE06": -2.26, "PBEsol": -2.2}, {"member": "SiMe3(OH)", "note": "2p3/2 of Si in C3H9Si, bonded to 3 C, and to Si of the surface; counted from free SiMe3(OH)'s Si bonded to O and 3 C; its sort is unchecked against measurements", "r²SCAN": -1.65, "HSE06": -1.67, "PBEsol": -1.63}, {"member": "SiMe3(OMe)", "note": "2p3/2 of Si in C3H9OSi, bonded to O and 3 C; counted from free SiMe3(OMe)'s Si bonded to O and 3 C; its sort is unchecked against measurements", "r²SCAN": -0.35, "HSE06": -0.38, "PBEsol": -0.45}, {"member": "SiMe3(NHSiMe3)", "note": "2p3/2 of Si in C3H9Si, bonded to 3 C, and to Si of the surface; counted from free SiMe3(NHSiMe3)'s Si bonded to N and 3 C; its sort is unchecked against measurements", "r²SCAN": -1.03, "HSE06": -1.03, "PBEsol": -1.03}], "agreement": {"margin": 0.1, "all methods": {"on_each_member's_sign": {"agree": 4, "disagree": 0}, "on_each_pair's_order": {"agree": 6, "disagree": 0}}, "HSE06 against r²SCAN": {"on_each_member's_sign": {"agree": 4, "disagree": 0}, "on_each_pair's_order": {"agree": 6, "disagree": 0}, "mean_difference": -0.02, "mean_absolute_difference_as_percent_of_the_mean_size": 1.5, "mean_absolute_difference_in_changes_between_members_as_percent_of_their_mean_size": 1.6}, "PBEsol against r²SCAN": {"on_each_member's_sign": {"agree": 4, "disagree": 0}, "on_each_pair's_order": {"agree": 6, "disagree": 0}, "mean_difference": -0.0125, "mean_absolute_difference_as_percent_of_the_mean_size": 2.9, "mean_absolute_difference_in_changes_between_members_as_percent_of_their_mean_size": 6.5}}}, {"quantity": "C 1s binding energy from the clean face's vacuum level, in eV", "methods_and_checks": ["Plane-wave PAW DFT in VASP 6.6.1, as the difference of total energies with and without a core hole, corrected on a surface for the hole's periodic images. Each functional takes the same structure, which r²SCAN+rVV10 in our DFT code relaxed, mostly from a learned potential's proposal. Each element's binding energies are tied to one measured line, so the functionals' agreement on their size shows little, and it's their changes between members that test them. The runs have a frozen core, and on our test molecules r²SCAN's 2p shifts of Al, Si, P and S were on average 6 to 7% larger than all-electron PySCF's, by up to 0.6 eV, and some metals' were off by as large a share or more. A small shift whose initial- and final-state parts nearly cancel can be off by a larger one. A member with unlike atoms of an element gives the sort that its note names. Unless the quantity names an element, that atom can be of another element from one member to the next, as the one that binds comes first. Outside metals each face has its own zero, its vacuum level, so a change of binding energy between faces includes that of their potentials, and spectra wouldn't show it as it stands. Members can differ in their site and coverage, and their own records have the known errors."], "members": [{"member": "SiMe3F", "note": "1s of C in C3H9Si, bonded to 3 H and Si; its sort is unchecked against measurements", "r²SCAN": 289.07, "HSE06": 289.06, "PBEsol": 289.06}, {"member": "SiMe3(OH)", "note": "1s of C in C3H9Si, bonded to 3 H and Si; its sort is unchecked against measurements", "r²SCAN": 289.04, "HSE06": 289.04, "PBEsol": 289.04}, {"member": "SiMe3(OMe)", "note": "1s of C in CH3, bonded to 3 H, and to Si of the surface; its sort is unchecked against measurements", "r²SCAN": 288.86, "HSE06": 288.85, "PBEsol": 288.87}, {"member": "SiMe3(NHSiMe3)", "note": "1s of C in C3H9Si, bonded to 3 H and Si; its sort is unchecked against measurements", "r²SCAN": 289.15, "HSE06": 289.15, "PBEsol": 289.13}], "agreement": {"margin": 0.1, "all methods": {"on_each_member's_sign": {"agree": 4, "disagree": 0}, "on_each_pair's_order": {"agree": 3, "disagree": 0, "too_close_to_tell": 3}}, "HSE06 against r²SCAN": {"on_each_member's_sign": {"agree": 4, "disagree": 0}, "on_each_pair's_order": {"agree": 4, "disagree": 0, "too_close_to_tell": 2}, "mean_difference": -0.005, "mean_absolute_difference_as_percent_of_the_mean_size": 0.0, "mean_absolute_difference_in_changes_between_members_as_percent_of_their_mean_size": 4.4}, "PBEsol against r²SCAN": {"on_each_member's_sign": {"agree": 4, "disagree": 0}, "on_each_pair's_order": {"agree": 3, "disagree": 0, "too_close_to_tell": 3}, "mean_difference": -0.005, "mean_absolute_difference_as_percent_of_the_mean_size": 0.0, "mean_absolute_difference_in_changes_between_members_as_percent_of_their_mean_size": 11.1}}}, {"quantity": "shift from the substrate's own line, of a surface atom that the species has changed, in eV", "methods_and_checks": ["Plane-wave PAW DFT in VASP 6.6.1, as the difference of total energies with and without a core hole, corrected on a surface for the hole's periodic images. Each functional takes the same structure, which r²SCAN+rVV10 in our DFT code relaxed, mostly from a learned potential's proposal. Each element's binding energies are tied to one measured line, so the functionals' agreement on their size shows little, and it's their changes between members that test them. The runs have a frozen core, and on our test molecules r²SCAN's 2p shifts of Al, Si, P and S were on average 6 to 7% larger than all-electron PySCF's, by up to 0.6 eV, and some metals' were off by as large a share or more. A small shift whose initial- and final-state parts nearly cancel can be off by a larger one. A member with unlike atoms of an element gives the sort that its note names. Unless the quantity names an element, that atom can be of another element from one member to the next, as the one that binds comes first. Outside metals each face has its own zero, its vacuum level, so a change of binding energy between faces includes that of their potentials, and spectra wouldn't show it as it stands. Members can differ in their site and coverage, and their own records have the known errors."], "members": [{"member": "SiMe3F", "note": "2p3/2 of surface Si bonded to 3 Si, and to F of the species; its sort is unchecked against measurements", "r²SCAN": 1.03, "HSE06": 1.03, "PBEsol": 0.93}, {"member": "SiMe3(OH)", "note": "2p3/2 of surface Si bonded to 3 Si, and to O of the species; its sort is unchecked against measurements", "r²SCAN": 0.75, "HSE06": 0.74, "PBEsol": 0.68}, {"member": "SiMe3(OMe)", "note": "2p3/2 of surface Si bonded to 3 Si, and to O of the species; its sort is unchecked against measurements", "r²SCAN": 0.99, "HSE06": 1.0, "PBEsol": 0.88}, {"member": "SiMe3(NHSiMe3)", "note": "2p3/2 of surface Si bonded to 3 Si, and to N of the species; its sort is unchecked against measurements", "r²SCAN": 0.5, "HSE06": 0.5, "PBEsol": 0.43}], "agreement": {"margin": 0.1, "all methods": {"on_each_member's_sign": {"agree": 4, "disagree": 0}, "on_each_pair's_order": {"agree": 5, "disagree": 0, "too_close_to_tell": 1}}, "HSE06 against r²SCAN": {"on_each_member's_sign": {"agree": 4, "disagree": 0}, "on_each_pair's_order": {"agree": 5, "disagree": 0, "too_close_to_tell": 1}, "mean_difference": 0.0, "mean_absolute_difference_as_percent_of_the_mean_size": 0.6, "mean_absolute_difference_in_changes_between_members_as_percent_of_their_mean_size": 3.3}, "PBEsol against r²SCAN": {"on_each_member's_sign": {"agree": 4, "disagree": 0}, "on_each_pair's_order": {"agree": 5, "disagree": 0, "too_close_to_tell": 1}, "mean_difference": -0.0875, "mean_absolute_difference_as_percent_of_the_mean_size": 10.7, "mean_absolute_difference_in_changes_between_members_as_percent_of_their_mean_size": 8.2}}}, {"quantity": "O 1s binding energy from the clean face's vacuum level, in eV", "methods_and_checks": ["Plane-wave PAW DFT in VASP 6.6.1, as the difference of total energies with and without a core hole, corrected on a surface for the hole's periodic images. Each functional takes the same structure, which r²SCAN+rVV10 in our DFT code relaxed, mostly from a learned potential's proposal. Each element's binding energies are tied to one measured line, so the functionals' agreement on their size shows little, and it's their changes between members that test them. The runs have a frozen core, and on our test molecules r²SCAN's 2p shifts of Al, Si, P and S were on average 6 to 7% larger than all-electron PySCF's, by up to 0.6 eV, and some metals' were off by as large a share or more. A small shift whose initial- and final-state parts nearly cancel can be off by a larger one. A member with unlike atoms of an element gives the sort that its note names. Unless the quantity names an element, that atom can be of another element from one member to the next, as the one that binds comes first. Outside metals each face has its own zero, its vacuum level, so a change of binding energy between faces includes that of their potentials, and spectra wouldn't show it as it stands. Members can differ in their site and coverage, and their own records have the known errors."], "members": [{"member": "SiMe3(OH)", "note": "1s of O in OH, bonded to H, and to Si of the surface; its sort is unchecked against measurements", "r²SCAN": 537.04, "HSE06": 536.95, "PBEsol": 536.99}, {"member": "SiMe3(OMe)", "note": "1s of O in C3H9OSi, bonded to Si, and to Si of the surface; its sort is unchecked against measurements", "r²SCAN": 536.38, "HSE06": 536.28, "PBEsol": 536.36}], "agreement": {"margin": 0.1, "all methods": {"on_each_member's_sign": {"agree": 2, "disagree": 0}, "on_each_pair's_order": {"agree": 1, "disagree": 0}}, "HSE06 against r²SCAN": {"on_each_member's_sign": {"agree": 2, "disagree": 0}, "on_each_pair's_order": {"agree": 1, "disagree": 0}, "mean_difference": -0.095, "mean_absolute_difference_as_percent_of_the_mean_size": 0.0, "mean_absolute_difference_in_changes_between_members_as_percent_of_their_mean_size": 1.5}, "PBEsol against r²SCAN": {"on_each_member's_sign": {"agree": 2, "disagree": 0}, "on_each_pair's_order": {"agree": 1, "disagree": 0}, "mean_difference": -0.035, "mean_absolute_difference_as_percent_of_the_mean_size": 0.0, "mean_absolute_difference_in_changes_between_members_as_percent_of_their_mean_size": 4.5}}}]}